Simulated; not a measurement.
{"formula": "TlPbI3", "space_group": "Cmcm", "property": "band gap under pressure", "method": {"name": "r²SCAN+rVV10, from cells of slightly less and more volume with the shape and atoms relaxed, at 0 K", "program": "dft", "known_error": "In our tests of r²SCAN on nine mostly stiff crystals without moments, the gap's dE/d ln V was on average 1.0 eV from the measured one and its dE/dP 7 meV per GPa, though a soft crystal's error per GPa can be many times that."}, "notes": ["The slopes leave out spin–orbit coupling, which can change them.", "The remaining notes are on the crystal's structure and ground state.", "Without spin–orbit coupling, the gap in r²SCAN+rVV10 of a halide of Tl or Pb is typically about 10% too narrow.", "With spin–orbit coupling a gap in r²SCAN+rVV10 is usually too narrow, so it needn't be nearer the real one than the gap without."], "values": {"gap_slope_with_pressure_meV_per_GPa": null, "gap_slope_with_log_volume_eV": null, "least_direct_gap_slope_with_log_volume_eV": 1.14, "hydrostatic_bulk_modulus_GPa": 21.7}, "structure": {"cell": {"a": 4.617, "b": 14.915, "c": 11.796}, "sites": [["Tl", "4c", 0, 0.2473, 0.25], ["Pb", "4a", 0, 0, 0], ["I", "4c", 0, 0.919, 0.25], ["I", "8f", 0, 0.356, 0.5583]], "relaxed_in": "r²SCAN+rVV10", "starting_structure": "a measured one from the Crystallography Open Database"}, "ground_state": {"method": "r²SCAN+rVV10", "program": "dft", "energy_above_hull_meV_per_atom": 0, "band_gap_eV": 2.44, "band_gap_with_spin_orbit_eV": 1.65, "magnetic_order": "none"}, "notes_on_the_results": {"notes": ["With 2% less and more volume (steps of 0.02 in ln V), and the shape and atoms relaxed, the pressure changes by +0.46 and −0.41 GPa, which is a bulk modulus of 21.7 GPa. Each 1% of volume changes a by 0.25%, b by 0.52% and c by 0.23%.", "The r²SCAN+rVV10 gap changes by −33 meV when squeezed and by +23 meV when stretched. Those make no single slope, as the top of the valence bands moves to another k-point when squeezed. The squeezed side alone gives a dE/d ln V of 1.66 eV and the stretched side 1.13, and neither counts as a result.", "The least direct gap changes by −24 meV when squeezed and by +22 meV when stretched, so its dE/d ln V is 1.14 eV and its dE/dP is −52.3 meV per GPa.", "The remaining notes are on the crystal's structure and ground state.", "An estimate puts this formula's other structure higher. It rests on a stored DFT result in the DFT code's r²SCAN, shifted by a fit to the scale of the DFT code's r²SCAN+rVV10. Only the shift depends on a structure that a learned potential relaxed."]}, "run_times": {"this_property": ["r²SCAN+rVV10 relaxation in a fixed cell, 6 runs (10 atoms, 96 k-points): from 11 s (1 step) to 24 s (4 steps) on 16 vCPUs (AMD EPYC), summing to 1.8 min.", "r²SCAN+rVV10 single point with band energies, 3 runs (10 atoms, 24 k-points, bands at 54 k-points): 10 to 17 s each on 16 vCPUs (AMD EPYC), summing to 38 s.", "Together these used 39 vCPU-minutes."]}}